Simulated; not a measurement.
{"formula": "YScZn2Sn2", "space_group": "P6_3/mmc", "property": "Mössbauer parameters", "of": {"nucleus": "119Sn"}, "method": {"name": "r²SCAN", "program": "dft", "known_error": "In our tests its isomer shifts missed 27 measured ones by 0.12 mm/s on average, and its splittings were typically a quarter off, and too large for tin(II)."}, "notes": ["The parameters are for atoms at rest. Velocities are for the γ ray of 23.87 keV. The splitting has the sign of eQVzz, for the excited level's tabulated quadrupole moment Q of −132 mb (Stone, IAEA, INDC(NDS)-0833, 2021).", "The isomer shift is against CaSnO₃ or SnO₂, from the density at the nucleus by a straight line that is fitted to the measured shifts of 27 sites. How well it ranks similar crystals hasn't been tested.", "Spin–orbit coupling is left out, which can move the gradients at and beside Sn. In our tests it moved some heavy elements' by next to nothing, and Bi's in Bi₂Se₃ by over half."], "structure": {"cell": {"a": 4.387, "c": 15.775}, "sites": [["Y", "2a", 0, 0, 0], ["Sc", "2b", 0, 0, 0.25], ["Zn", "4f", "1/3", "2/3", 0.1672], ["Sn", "4f", "1/3", "2/3", 0.6179]], "relaxed_in": "r²SCAN", "starting_structure": "a calculated one from the Open Quantum Materials Database"}, "values": {"sites": {"Sn": {"isomer_shift_mm_per_s": 1.71, "quadrupole_splitting_mm_per_s": 0.22, "Vzz_1e21_V_per_m2": -2.66, "asymmetry": 0, "Vzz_axis": "along c"}}}, "ground_state": {"method": "r²SCAN", "program": "dft", "energy_above_hull_meV_per_atom": 0, "magnetic_order": "none"}, "notes_on_the_results": {"notes": ["By Löwdin's projections, Sn's valence shell holds 1.48 s and 3.66 p electrons, of which the p orbital along the axis of Vzz holds 1.20 electrons, and the two across it 1.23 each on average. These counts move charge from anions to cations, so they compare only between sites with like neighbours, and to about 0.03 electron. In our tests an imbalance of under 0.2 electron followed the gradient poorly. In a few test crystals an s electron was worth about +3.6 mm/s of shift, and a p electron −0.4."]}, "run_times": {"this_property": ["r²SCAN single point with electric field gradients (12 atoms, 900 k-points): 12 s on 16 vCPUs (AMD EPYC).", "r²SCAN single point with electric field gradients (12 atoms, 484 k-points): 22 s on 4 vCPUs (AMD EPYC).", "r²SCAN single point (12 atoms, 484 k-points): 32 s on 4 vCPUs (AMD EPYC).", "Together these used 6.8 vCPU-minutes."]}}